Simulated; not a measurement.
{"formula": "Cu3(P2O7)2", "space_group": "P2_1/c", "property": "magnetic ground state among collinear orders", "method": {"name": "r²SCAN", "program": "dft", "known_error": "On oxides and halides that come out as metals without a U in our tests, it told rightly whether a magnet has a net moment or is an antiferromagnet in 25 of 44, and gave moments to 32 of 38 that have no magnetic order. Its competing phases and elements may have used any of our builds. Put on one zero, their energies agreed within 0.13 meV per atom in nine of ten, but about one magnetic run in fifty ended in another state."}, "notes": ["The moments are spins alone, and a site's is that within a sphere whose radius is about 0.4 of its atom's shortest bond.", "A label such as Cu1 counts that element's sites, in the structure's order.", "Without a U, r²SCAN can turn an insulating oxide or halide with moments into a metal.", "r²SCAN can give a metal moments that are too large, or that the real one lacks, and can choose the wrong order."], "caution": "Some of these results are doubtful; see the notes after them.", "values": {"magnetic_order": "ferromagnetic", "kind_of_order_is_decided_in_this_method": true, "net_moment_μB_per_formula_unit": 1.0, "magnetisation_T": 0.045, "site_moments_μB": {"Cu1": 0.91, "Cu2": -0.2, "O2": 0.05, "O3": 0.08, "O4": 0.07}, "spin_polarisation_at_fermi_level_percent": -100, "whole_band_gap_of_the_insulating_spin_eV": 0.97, "list_of_orders": [{"order": "parallel spins", "energy_meV_per_magnetic_atom": 0}, {"order": "spins opposed in all of the Cu1–Cu1 pairs at 6.29 Å and all at 6.97 Å", "energy_meV_per_magnetic_atom": 16.5}, {"order": "spins opposed in none of the Cu1–Cu1 pairs at 6.29 Å and all at 6.97 Å", "energy_meV_per_magnetic_atom": 19.9}, {"order": "spins opposed in all of the Cu1–Cu1 pairs at 6.29 Å and none at 6.97 Å", "energy_meV_per_magnetic_atom": 27}]}, "structure": {"cell": {"a": 6.975, "b": 8.492, "c": 9.28, "beta": 110.31}, "sites": [["Cu", "2a", 0, 0, 0], ["Cu", "4e", 0.1937, 0.1324, 0.5138], ["P", "4e", 0.08, 0.728, 0.7987], ["P", "4e", 0.3921, 0, 0.2923], ["O", "4e", 0.0045, 0.1109, 0.6139], ["O", "4e", 0.0225, 0.2173, 0.8794], ["O", "4e", 0.0923, 0.6059, 0.3534], ["O", "4e", 0.2856, 0.0433, 0.1258], ["O", "4e", 0.3053, 0.6654, 0.8268], ["O", "4e", 0.3623, 0.1257, 0.4012], ["O", "4e", 0.3806, 0.0269, 0.6774]], "relaxed_in": "r²SCAN", "starting_structure": "a calculated one from the Materials Project"}, "ground_state": {"method": "r²SCAN", "program": "dft", "energy_above_hull_meV_per_atom": 57}, "notes_on_the_results": {"notes": ["By their coarse meshes of k-points, the list's energies can be several meV off.", "The polarisation is averaged over about 0.1 eV, and is negative since it favours the minority spin.", "Learned potentials relaxed some other structures of this formula and put them higher, and DFT didn't calculate them, so one may still be lower.", "This is the lowest state found from 11 collinear starts. The list's distances and energies, per magnetic atom, are from rougher runs with fewer k-points, on the structure relaxed from parallel spins. With the two compared states relaxed and with the full k-points, the best other state lies 13.3 meV per magnetic atom higher. The list leaves out the state without moments, which lies at +378. The atoms that count as magnetic here are 1/3 of the Cu.", "It is a half-metal, with its gap in the majority spin."]}}